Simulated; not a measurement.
{"formula": "BaLa2Sc2O7", "space_group": "P4_2/mnm", "property": "point defect", "of": {"defect": "Y on Ba's site"}, "method": {"name": "r²SCAN supercell at one k-point, searched from several starting structures in PBEsol, relaxed in VASP, given its energies by single points in our DFT code, corrected for its size, and set against HSE06's band edges", "program": "VASP 6.6.1 for the supercells' structures, with our DFT code for their energies, our DFT code for the band edges and the permittivity, and pydefect 0.10.1 for the correction", "known_error": "Twenty donors' levels were 0.15 eV from measured ones on average, but the seven deeper than 0.1 eV were 0.4 off and the worst 1.4; formation energies were 0.5 eV off for Schottky and Frenkel pairs, nearly all in halides, and a like calculation of neutral oxygen vacancies was 0.8 eV off. All those tests but the oxygen vacancies' had VASP's energies for the supercells, and not our DFT code's. The cells weren't relaxed again in our DFT code, which would usually change the energies only slightly."}, "notes": ["Charges from +1 to −1 were calculated, in a supercell of 192 atoms whose images lie 11.6 Å apart. There, at one mean-value k-point, away from Γ, VASP relaxed eleven defect structures with PBEsol, and then, with r²SCAN, the best at each charge that the defect held. A relaxation stops, often at its first step in the second functional, once it is predicted to gain under 4 meV more in the first or 8 meV in the second, and that gain is counted. One that runs out of steps may have up to 50 meV left. The size correction (after Kumagai and Oba) uses a static permittivity of 25.", "Only the nearest neighbours are listed, so longer bonds may be left out. Where Y has a partly filled d shell, its levels are less sure, since r²SCAN misplaces such a shell. HSE06 often makes so wide a gap too narrow, by a few tenths of an eV or, in the widest, by over 2 eV, so levels may lie further from one edge or both than is given, and one just inside the true gap may be missed. The edges' error also passes into the formation energies of charged states, and of those with a shallow or localised carrier.", "The remaining notes are on the crystal's structure and ground state.", "The gap in r²SCAN is typically 20 to 30% too narrow, by our tests."], "caution": "Some of these results are doubtful; see the notes after them.", "values": {"host_band_gap_eV": 5.33, "stable_charges": [1, 0], "further_charges_may_be_stable": true, "transition_levels": [{"charges": "+1/0", "above_valence_band_eV": null, "below_conduction_band_eV": null}], "formation_energy_with_fermi_level_at_valence_band_top_eV": {"+1": -2.49, "0": null}, "formation_energy_with_fermi_level_in_mid_gap_eV": 0.18, "growth_for_these_energies": {"favours_the_defect": "most", "chemical_potentials_from_elements_at_0_K_eV": {"Y": -0.74, "Ba": 0.0}, "in_equilibrium_with": ["elemental Ba", "solid LaScO₃ from the Materials Project", "solid Y₂O₃ from the Materials Project"]}}, "structure": {"cell": {"a": 5.824, "c": 20.663}, "sites": [["Ba", "4f", 0.2418, 0.2418, 0], ["La", "8j", 0.23, 0.23, 0.1836], ["Sc", "8j", 0.2443, 0.2443, 0.4007], ["O", "4e", 0, 0, 0.0942], ["O", "4e", 0, 0, 0.376], ["O", "4g", 0.2813, 0.7187, 0], ["O", "8h", 0, 0.5, 0.11], ["O", "8j", 0.305, 0.305, 0.2921]], "relaxed_in": "r²SCAN", "starting_structure": "a calculated one from the Materials Project"}, "ground_state": {"method": "r²SCAN", "program": "our DFT code", "energy_above_hull_meV_per_atom": 0, "magnetic_order": "none"}, "notes_on_the_results": {"notes": ["Aligned by the mean electrostatic potential, HSE06's valence-band top lies 0.69 eV below r²SCAN's, and its conduction-band bottom 0.38 eV above r²SCAN's, whose gap is 4.26 eV with the supercell's settings. Unless it is said below, a deep level stays put while those edges move, so its depth changes by that edge's shift.", "The formation energies and levels are from single points in our DFT code with r²SCAN, at the same k-point, on the structures that VASP relaxed: the perfect cell's and the defect's at a charge of +1. The elements' energies are our DFT code's too, as the chemical potentials are. The structures, the spins, the orbitals that decide which states count, the trapped electron's binding and the band masses are VASP's. So are r²SCAN's own gap and band edges above.", "The level (+1/0) isn't settled: at a charge of 0, not every starting structure settled in the search for a distortion that traps its electron. It isn't known whether the defect can turn negative.", "At a charge of +1, it has 6 O at 2.23 to 2.64 Å, where Ba had 12 O at 2.78 to 3.33 Å (of which 6 O are now 3.47 to 3.65 Å away), and lies 0.7 Å off the site.", "Much of the conduction-band bottom lies on La, whose 4f levels r²SCAN misplaces, so the defect's levels are less sure than usual. At a charge of −1 the extra electrons spread widely from each of the search's usual starting structures that settled in PBEsol, whose conduction band lies too low. So four distorted starting structures were relaxed again at a k-point where that band lies 0.40 eV higher. None gave a settled structure with those electrons localised in the gap. A DX centre isn't ruled out.", "These further numbers aren't settled. At a charge of 0 the search for a trapped electron found one that is bound by 0.55 eV, but only 21% of it lies on its leading atom. The distortion that traps the electron costs 0.92 eV, so that its light would peak at 3.87 eV. With a calculated band mass of 0.94 free-electron masses, a hydrogen-like model would bind the electron at a charge of 0 by roughly 0.021 eV.", "These numbers aren't settled, and are only for information. With the Fermi level at the valence-band top, the formation energy came out at 2.82 eV or less at a charge of 0. A bound isn't a run's energy, but that of the next charge with a weakly bound carrier added.", "O₂ is taken as no richer than at 1000 K and 1 bar, and all else is at 0 K. With the Fermi level less than 2.49 eV above the valence-band top its energy is below zero, so it would form until it had pushed the Fermi level back."]}, "run_times": {"this_property": ["Our DFT code, r²SCAN single point (48 atoms, 16 k-points): 43 s on 4 vCPUs (Intel Xeon).", "Our DFT code, r²SCAN single point, 2 runs (192 atoms, 1 k-point): 1.7 min (charged cell) and 3.1 min on 16 vCPUs (Intel Xeon).", "Our DFT code, HSE06 single point with band energies (48 atoms, 16 k-points, bands at 2 k-points): 7.2 min on 32 vCPUs (Intel Xeon).", "Our DFT code, r²SCAN single point with band energies (48 atoms, 36 k-points, bands at 4 k-points): 24 s on 16 vCPUs (Intel Xeon).", "Our DFT code, r²SCAN DFPT Γ-point phonons, permittivity and Born charges with their ground state (48 atoms, 16 k-points, 16-point k-mesh for the field's response in a reduced basis): 25 min on 16 vCPUs (AMD EPYC).", "pydefect, finite-size charge corrections, 21 runs: 2 to 16 s each on 4 vCPUs (AMD EPYC), summing to 2.0 min.", "Its runs, timed or not, include those on the perfect crystal, and any on an element, but not those behind its hull of competing phases."]}}